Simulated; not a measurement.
{"formula": "Ce3NiPt2In3", "space_group": "P-62m", "property": "plasma frequency and Fermi velocity", "method": {"name": "r²SCAN", "program": "The DFT code and BoltzTraP2 26.3.1", "known_error": "In our tests on 28 metals, its plasma frequencies missed the measured ones by 13% in the median and were mostly too high, most of all in the magnets Fe and FeSn, at 1.7 and 2.6 times the measured."}, "notes": ["BoltzTraP2 interpolated the bands from 228 irreducible k-points. The sums over the Fermi surface are at 300 K, without spin–orbit coupling. The plasma frequency is Drude's, unscreened. All electrons are taken to have one mean free path λ, which isn't calculated. Correlations that make electrons heavier are left out.", "These are the figures of the magnetic order that is given, and can change much with that order.", "Where Ce's 4f states lie at the Fermi level, their correlation can make the real velocity and plasma frequency far lower.", "The remaining notes are on the crystal's structure and ground state.", "r²SCAN leaves the 4f electron of trivalent Ce at the Fermi level, which can make an insulator a metal. A partly filled 4f shell has several states in r²SCAN, and a calculation can end in one that is up to 0.1 eV per atom above the lowest.", "r²SCAN can give a metal moments that are too large, or that the real one lacks, and can choose the wrong order."], "caution": "The crystal's structure or ground state is in some doubt; see the notes after the results.", "structure": {"cell": {"a": 7.696, "c": 3.953}, "sites": [["Ce", "3f", 0.4156, 0, 0], ["Ni", "1a", 0, 0, 0], ["Pt", "2d", "1/3", "2/3", 0.5], ["In", "3g", 0.7601, 0, 0.5]], "relaxed_in": "r²SCAN", "starting_structure": "a calculated one from the Open Quantum Materials Database"}, "values": {"plasma_frequency_eV": 2.62, "rms_fermi_velocity_1e5_m_per_s": 1.95, "resistivity_times_mean_free_path_1e-16_ohm_m2": 19.7, "lowest_plasma_frequency_eV": 2.24, "highest_plasma_frequency_eV": 3.24, "resistivity_times_mean_free_path_along_best_axis_1e-16_ohm_m2": 12.1, "resistivity_times_mean_free_path_along_worst_axis_1e-16_ohm_m2": 28.8, "spin_polarisation_of_current_percent": -48}, "ground_state": {"method": "r²SCAN", "program": "dft", "energy_above_hull_meV_per_atom": 0, "magnetic_order": "ferromagnetic", "kind_of_order_is_decided_in_this_method": false}, "notes_on_the_results": {"notes": ["The plasma frequency is 2.24 eV in the ab plane and 3.24 along c, with a root mean square of 2.62.", "The resistivity times λ is 28.8 × 10⁻¹⁶ Ω m² in the ab plane and 12.1 along c, with a harmonic mean of 19.7.", "The mean plasma frequency is 1.33 eV for the majority spin and 2.25 eV for the minority spin, which add in squares. In these sums the two spins have 1.12 and 0.44 states per eV and atom, with root-mean-square velocities of 1.17 and 3.15 × 10⁵ m/s. With one relaxation time, the current's spin polarisation is 48%, in favour of the minority spin.", "The remaining notes are on the crystal's structure and ground state.", "The magnetic order is undecided, since the states that were compared may fill their orbitals differently.", "Spin–orbit coupling takes the ground state's density of states at the Fermi level from 1.47 to 1.93 per eV per atom. So large a change may come from a sharp peak, and is then unreliable."]}, "run_times": {"this_property": ["r²SCAN single point with band energies, 5 runs (9 atoms, 637 k-points, spin-polarised): from 1.9 min (bands at 49 k-points) to 4.3 min (bands at 320 k-points) on 16 vCPUs, summing to 16 min.", "BoltzTraP2, band interpolation and Boltzmann transport, 3 runs (9 atoms, 17 bands): from 5 s (108 irreducible k-points) to 7 s (228 irreducible k-points) on 4 vCPUs (AMD EPYC), summing to 19 s.", "Together these used 4.2 vCPU-hours."]}}